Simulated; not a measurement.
{"formula": "CoV3S8", "space_group": "P6_3mc", "property": "plasma frequency and Fermi velocity", "method": {"name": "r²SCAN", "program": "The DFT code and BoltzTraP2 26.3.1", "known_error": "In our tests on 28 metals, its plasma frequencies missed the measured ones by 13% in the median and were mostly too high, most of all in the magnets Fe and FeSn, at 1.7 and 2.6 times the measured."}, "notes": ["BoltzTraP2 interpolated the bands from 5400 irreducible k-points. The sums over the Fermi surface are at 300 K, without spin–orbit coupling. The plasma frequency is Drude's, unscreened. All electrons are taken to have one mean free path λ, which isn't calculated. Correlations that make electrons heavier are left out.", "These are the figures of the magnetic order that is given, and can change much with that order.", "The remaining notes are on the crystal's structure and ground state.", "Without a U, r²SCAN can turn an insulating sulfide or selenide with moments into a metal, as r²SCAN did GaV₄S₈ in our tests, though most such metals had no gap in HSE06 either.", "r²SCAN can give a metal moments that are too large, or that the real one lacks, and can choose the wrong order."], "caution": "The crystal's structure or ground state is in some doubt; see the notes after the results.", "structure": {"cell": {"a": 6.613, "c": 10.984}, "sites": [["Co", "2b", "1/3", "2/3", 0], ["V", "6c", 0.1595, 0.8405, 0.2702], ["S", "2a", 0, 0, 0.1373], ["S", "2b", "1/3", "2/3", 0.3912], ["S", "6c", 0.1731, 0.8269, 0.8824], ["S", "6c", 0.4823, 0.5177, 0.1315]], "relaxed_in": "r²SCAN", "starting_structure": "a calculated one from the Alexandria database"}, "values": {"plasma_frequency_eV": 0.95, "rms_fermi_velocity_1e5_m_per_s": 1.2, "resistivity_times_mean_free_path_1e-16_ohm_m2": 71.6, "lowest_plasma_frequency_eV": 0.74, "highest_plasma_frequency_eV": 1.28, "resistivity_times_mean_free_path_along_best_axis_1e-16_ohm_m2": 43.0, "resistivity_times_mean_free_path_along_worst_axis_1e-16_ohm_m2": 107, "spin_polarisation_of_current_percent": 86}, "ground_state": {"method": "r²SCAN", "program": "dft", "energy_above_hull_meV_per_atom": 93, "magnetic_order": "ferromagnetic", "kind_of_order_is_decided_in_this_method": false}, "notes_on_the_results": {"notes": ["The plasma frequency is 0.74 eV in the ab plane and 1.28 along c, with a root mean square of 0.95.", "The resistivity times λ is 107 × 10⁻¹⁶ Ω m² in the ab plane and 43.0 along c, with a harmonic mean of 71.6.", "The mean plasma frequency is 0.92 eV for the majority spin and 0.25 eV for the minority spin, which add in squares. In these sums the two spins have 0.41 and 0.01 states per eV and atom, with root-mean-square velocities of 1.17 and 2.22 × 10⁵ m/s. With one relaxation time, the current's spin polarisation is 86%, in favour of the majority spin.", "The remaining notes are on the crystal's structure and ground state.", "The magnetic order is undecided, since the lowest states are too close to rank with confidence."]}, "run_times": {"this_property": ["r²SCAN single point with band energies, 33 runs (24 atoms, 320 k-points, spin-polarised): from 49 s (bands at 24 k-points) to 6.6 min (bands at 320 k-points) on 16 vCPUs, summing to 1.7 h.", "BoltzTraP2, band interpolation and Boltzmann transport, 6 runs (24 atoms): from 3 s (18 bands, 56 irreducible k-points) to 73 s (19 bands, 2,002 irreducible k-points) on 4 vCPUs (AMD EPYC), summing to 1.8 min.", "BoltzTraP2, band interpolation and Boltzmann transport (24 atoms, 19 bands, 5,400 irreducible k-points): 3.5 min on 32 vCPUs (AMD EPYC).", "Together these used 29 vCPU-hours."]}}